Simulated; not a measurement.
{"series": "Monolayers with C on the site of an atom", "what_changes": "the host", "about": "These values are gathered from the members' own records, and the series may have further members that aren't given here. A pair of members is compared in the methods that have both. The methods disagree on it if two put it in opposite orders, each by more than any stated margin, and it's otherwise too close to tell if one is within that margin. Signs are counted likewise. A percentage is null where the mean size is within the margin. Agreement between methods doesn't show that they're right.", "quantities": [{"quantity": "the neutral defect's formation energy, with every element from its own phase, in eV", "methods_and_checks": ["Plane-wave DFT, of single defects or pairs in free-standing monolayers, in cells of 72 to 252 sites at Γ, with no spin–orbit coupling. Each charge's lowest shape and spin was searched for, and charged cells are corrected to a lone defect. HSE06, r²SCAN+rVV10 and rev-vdW-DF2 are relaxed on their own lattices. The screened hybrid, whose exact exchange follows the sheet's screening, is a single point on HSE06's structure. X_Y is X on a site of Y, v a vacancy, ad an adatom and i an interstitial. The levels missed their lab check, by about 15% of the gap against 12 that were measured on substrates, and ordered those no better than chance. HSE06's type of doping was right in 24 of 26 cases. No formation energy was checked against a measurement."], "members": [{"member": "C_P in phosphorene", "HSE06": 2.03, "r²SCAN+rVV10": 1.86, "rev-vdW-DF2": 1.81}, {"member": "C_As in arsenene", "HSE06": 3.13, "r²SCAN+rVV10": 2.96, "rev-vdW-DF2": 2.93}, {"member": "C_Sb in antimonene", "HSE06": 3.66, "r²SCAN+rVV10": 3.42, "rev-vdW-DF2": 3.37}], "agreement": {"margin": 0.1, "all methods": {"on_each_member's_sign": {"agree": 3, "disagree": 0}, "on_each_pair's_order": {"agree": 3, "disagree": 0}}, "r²SCAN+rVV10 against HSE06": {"on_each_member's_sign": {"agree": 3, "disagree": 0}, "on_each_pair's_order": {"agree": 3, "disagree": 0}, "mean_difference": -0.193, "mean_absolute_difference_as_percent_of_the_mean_size": 6.6, "mean_absolute_difference_in_changes_between_members_as_percent_of_their_mean_size": 4.3}, "rev-vdW-DF2 against HSE06": {"on_each_member's_sign": {"agree": 3, "disagree": 0}, "on_each_pair's_order": {"agree": 3, "disagree": 0}, "mean_difference": -0.237, "mean_absolute_difference_as_percent_of_the_mean_size": 8.0, "mean_absolute_difference_in_changes_between_members_as_percent_of_their_mean_size": 5.5}}}, {"quantity": "the (+1/0) level, in eV above the middle of each method's own gap", "methods_and_checks": ["Plane-wave DFT, of single defects or pairs in free-standing monolayers, in cells of 72 to 252 sites at Γ, with no spin–orbit coupling. Each charge's lowest shape and spin was searched for, and charged cells are corrected to a lone defect. HSE06, r²SCAN+rVV10 and rev-vdW-DF2 are relaxed on their own lattices. The screened hybrid, whose exact exchange follows the sheet's screening, is a single point on HSE06's structure. X_Y is X on a site of Y, v a vacancy, ad an adatom and i an interstitial. The levels missed their lab check, by about 15% of the gap against 12 that were measured on substrates, and ordered those no better than chance. HSE06's type of doping was right in 24 of 26 cases. No formation energy was checked against a measurement."], "members": [{"member": "C_P in phosphorene", "note": "HSE06's gap is 1.60 eV. The defect overlaps its images, so this value depends on the cell's size. In r²SCAN+rVV10 it moves by -0.24 eV from Γ to the zone's boundary.", "HSE06": -1.03, "screened hybrid": -0.97, "r²SCAN+rVV10": -0.76, "rev-vdW-DF2": -0.6}, {"member": "C_As in arsenene", "note": "HSE06's gap is 2.27 eV.", "HSE06": -1.01, "screened hybrid": -1.06, "r²SCAN+rVV10": -1.01, "rev-vdW-DF2": -0.88}, {"member": "C_Sb in antimonene", "note": "HSE06's gap is 1.80 eV.", "HSE06": -1.08, "screened hybrid": -1.13, "r²SCAN+rVV10": -1.09, "rev-vdW-DF2": -0.92}], "agreement": {"margin": 0.1, "all methods": {"on_each_member's_sign": {"agree": 3, "disagree": 0}, "on_each_pair's_order": {"agree": 0, "disagree": 0, "too_close_to_tell": 3}}, "screened hybrid against HSE06": {"on_each_member's_sign": {"agree": 3, "disagree": 0}, "on_each_pair's_order": {"agree": 0, "disagree": 0, "too_close_to_tell": 3}, "mean_difference": -0.0133, "mean_absolute_difference_as_percent_of_the_mean_size": 5.1, "mean_absolute_difference_in_changes_between_members_as_percent_of_their_mean_size": null}, "r²SCAN+rVV10 against HSE06": {"on_each_member's_sign": {"agree": 3, "disagree": 0}, "on_each_pair's_order": {"agree": 0, "disagree": 0, "too_close_to_tell": 3}, "mean_difference": 0.0867, "mean_absolute_difference_as_percent_of_the_mean_size": 9.0, "mean_absolute_difference_in_changes_between_members_as_percent_of_their_mean_size": null}, "rev-vdW-DF2 against HSE06": {"on_each_member's_sign": {"agree": 3, "disagree": 0}, "on_each_pair's_order": {"agree": 0, "disagree": 0, "too_close_to_tell": 3}, "mean_difference": 0.24, "mean_absolute_difference_as_percent_of_the_mean_size": 23.1, "mean_absolute_difference_in_changes_between_members_as_percent_of_their_mean_size": null}}}, {"quantity": "the (0/-1) level, in eV above the middle of each method's own gap", "methods_and_checks": ["Plane-wave DFT, of single defects or pairs in free-standing monolayers, in cells of 72 to 252 sites at Γ, with no spin–orbit coupling. Each charge's lowest shape and spin was searched for, and charged cells are corrected to a lone defect. HSE06, r²SCAN+rVV10 and rev-vdW-DF2 are relaxed on their own lattices. The screened hybrid, whose exact exchange follows the sheet's screening, is a single point on HSE06's structure. X_Y is X on a site of Y, v a vacancy, ad an adatom and i an interstitial. The levels missed their lab check, by about 15% of the gap against 12 that were measured on substrates, and ordered those no better than chance. HSE06's type of doping was right in 24 of 26 cases. No formation energy was checked against a measurement."], "members": [{"member": "C_P in phosphorene", "note": "HSE06's gap is 1.60 eV.", "HSE06": 0.21, "screened hybrid": 0.22, "r²SCAN+rVV10": 0.25, "rev-vdW-DF2": 0.29}, {"member": "C_As in arsenene", "note": "HSE06's gap is 2.27 eV.", "HSE06": 0.84, "screened hybrid": 0.86, "r²SCAN+rVV10": 0.77, "rev-vdW-DF2": 0.59}, {"member": "C_Sb in antimonene", "note": "HSE06's gap is 1.80 eV.", "HSE06": 0.62, "screened hybrid": 0.65, "r²SCAN+rVV10": 0.57, "rev-vdW-DF2": 0.42}], "agreement": {"margin": 0.1, "all methods": {"on_each_member's_sign": {"agree": 3, "disagree": 0}, "on_each_pair's_order": {"agree": 3, "disagree": 0}}, "screened hybrid against HSE06": {"on_each_member's_sign": {"agree": 3, "disagree": 0}, "on_each_pair's_order": {"agree": 3, "disagree": 0}, "mean_difference": 0.02, "mean_absolute_difference_as_percent_of_the_mean_size": 3.6, "mean_absolute_difference_in_changes_between_members_as_percent_of_their_mean_size": 3.2}, "r²SCAN+rVV10 against HSE06": {"on_each_member's_sign": {"agree": 3, "disagree": 0}, "on_each_pair's_order": {"agree": 3, "disagree": 0}, "mean_difference": -0.0267, "mean_absolute_difference_as_percent_of_the_mean_size": 9.6, "mean_absolute_difference_in_changes_between_members_as_percent_of_their_mean_size": 17.5}, "rev-vdW-DF2 against HSE06": {"on_each_member's_sign": {"agree": 3, "disagree": 0}, "on_each_pair's_order": {"agree": 3, "disagree": 0}, "mean_difference": -0.123, "mean_absolute_difference_as_percent_of_the_mean_size": 31.7, "mean_absolute_difference_in_changes_between_members_as_percent_of_their_mean_size": 52.4}}}]}